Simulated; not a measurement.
{"formula": "Ti3NbAl3", "space_group": "P6_3/m", "property": "plasma frequency and Fermi velocity", "method": {"name": "r²SCAN", "program": "The DFT code and BoltzTraP2 26.3.1", "known_error": "In our tests on 28 metals, its plasma frequencies missed the measured ones by 13% in the median and were mostly too high, most of all in the magnets Fe and FeSn, at 1.7 and 2.6 times the measured."}, "notes": ["BoltzTraP2 interpolated the bands from 5626 irreducible k-points. The sums over the Fermi surface are at 300 K, without spin–orbit coupling. The plasma frequency is Drude's, unscreened. All electrons are taken to have one mean free path λ, which isn't calculated. Correlations that make electrons heavier are left out."], "structure": {"cell": {"a": 7.599, "c": 4.571}, "sites": [["Ti", "6h", 0.0229, 0.2348, 0.25], ["Nb", "2c", "1/3", "2/3", 0.25], ["Al", "6h", 0.4684, 0.3824, 0.25]], "relaxed_in": "r²SCAN", "starting_structure": "a calculated one from the Alexandria database"}, "values": {"plasma_frequency_eV": 1.97, "rms_fermi_velocity_1e5_m_per_s": 2.35, "resistivity_times_mean_free_path_1e-16_ohm_m2": 31.3, "lowest_plasma_frequency_eV": 1.87, "highest_plasma_frequency_eV": 2.15, "resistivity_times_mean_free_path_along_best_axis_1e-16_ohm_m2": 25.8, "resistivity_times_mean_free_path_along_worst_axis_1e-16_ohm_m2": 35.0}, "ground_state": {"method": "r²SCAN", "program": "dft", "energy_above_hull_meV_per_atom": 71, "magnetic_order": "none"}, "notes_on_the_results": {"notes": ["The plasma frequency is 1.87 eV in the ab plane and 2.15 along c, with a root mean square of 1.97. On their own k-mesh, these sums have 0.44 states per eV and atom at the Fermi level.", "The resistivity times λ is 35.0 × 10⁻¹⁶ Ω m² in the ab plane and 25.8 along c, with a harmonic mean of 31.3."]}, "run_times": {"this_property": ["r²SCAN single point with band energies, 15 runs (14 atoms, 243 k-points): from 7 s (bands at 48 k-points) to 69 s (bands at 1,406 k-points) on 16 vCPUs, summing to 5.8 min.", "BoltzTraP2, band interpolation and Boltzmann transport, 5 runs (14 atoms): from 3 s (10 bands, 48 irreducible k-points) to 30 s (10 bands, 2,058 irreducible k-points) on 4 vCPUs (AMD EPYC), summing to 46 s.", "BoltzTraP2, band interpolation and Boltzmann transport (14 atoms, 10 bands, 5,626 irreducible k-points): 2.3 min on 32 vCPUs (AMD EPYC).", "Together these used 2.8 vCPU-hours."]}}